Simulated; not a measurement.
{"formula": "CoNbTe2", "space_group": "Cmce", "property": "magnetic moments under pressure", "method": {"name": "r²SCAN+rVV10, from cells of slightly less and more volume with the shape and atoms relaxed, at 0 K", "program": "dft", "known_error": "In our tests of r²SCAN on three strongly magnetic metals, the net moment's fall with pressure was within 12% of the measured one in two of them, but three times too small in YFe₂, and in 29 crystals whose d ln m/d ln V was 1 or more, another meta-GGA found no magnetic order in half, and typically differed by a factor of two in the rest."}, "notes": ["Its molecules, chains or layers are only weakly bound to one another, so the modulus, and any slope per GPa, is rough.", "The values leave out spin–orbit coupling.", "The remaining notes are on the crystal's structure and ground state.", "A measured crystal that otherwise matches it is reported with a distortion to a lower symmetry, which the calculated one lacks.", "r²SCAN+rVV10 can give a metal moments that are too large, or that the real one lacks, and can choose the wrong order."], "caution": "Some of these results are doubtful; see the notes after them.", "values": {"log_moment_slope_with_log_volume": 1.25, "hydrostatic_bulk_modulus_GPa": 35.5}, "structure": {"cell": {"a": 7.863, "b": 14.681, "c": 6.292}, "sites": [["Co", "8f", 0, 0.0576, 0.1473], ["Nb", "8d", 0.2916, 0, 0], ["Te", "8e", 0.25, 0.1598, 0.25], ["Te", "8f", 0, 0.1106, 0.7544]], "relaxed_in": "r²SCAN+rVV10", "starting_structure": "a calculated one from the Materials Project"}, "ground_state": {"method": "r²SCAN+rVV10", "program": "dft", "energy_above_hull_meV_per_atom": 78, "magnetic_order": "antiferromagnetic"}, "notes_on_the_results": {"notes": ["With 2% less and more volume (steps of 0.02 in ln V), and the shape and atoms relaxed, in the same magnetic order, the pressure changes by +0.79 and −0.63 GPa, which is a bulk modulus of 35.5 GPa. Each 1% of volume changes a by 0.10%, b by 0.73% and c by 0.18%.", "The integral of the spin density's size, which is 0.41 μB per atom, changes by −2.71% when squeezed and by +2.28% when stretched, so d ln m/d ln V is 1.25.", "Its elastic constants didn't settle whether the structure is mechanically stable, and these results are for it with its symmetry kept.", "The remaining notes are on the crystal's structure and ground state.", "The crystal lies 78 meV per atom above another structure of this formula, one built by analogy with a form of CoTaTe₂, in space group P3m1."]}, "run_times": {"this_property": ["r²SCAN+rVV10 relaxation in a fixed cell, 6 runs (16 atoms, 280 k-points, spin-polarised): from 77 s (3 steps) to 3.3 min (4 steps) on 16 vCPUs, summing to 12 min."]}}